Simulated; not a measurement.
{"material": "amorphous SiO₂/largely crystalline HfO₂ with an oxide layer of 75% Sm and 25% Rb", "family": "dipole layers between amorphous silica and largely crystalline hafnia", "design": {"dopant": "Rb", "codopant": "Sm", "share": 75}, "added_cations_1e14_per_cm2": {"Rb": 1.81, "Sm": 5.44}, "method": "Learned potentials made this structure. NEP89 quenched the two films, and PET-MAD relaxed them, and then, with every mass set to 25 u, melted the middle of the stack at 5000 K, held it at 3200 K for 4.5 ps, cooled it to 1400 K in 9 ps and then to 100 K, and relaxed it. r²SCAN in our DFT code at 500 eV (PAW, Γ point, dipole correction) then relaxed it for up to 12 steps, towards 0.12 eV/Å. Atoms tagged 0 stayed where the potentials put them, and those tagged 2 moved as one body. The undoped stacks' and crystalline oxides' values were calculated beforehand in our DFT code, with the same PAW files. A threshold shift is the vacuum step of a blank, which is the same stack with a layer of HfO₂, less this stack's. The learned potential is poor for open 4f shells, so it melted Y in place of Sm, and only the DFT relaxation tells the two apart. There Sm is trivalent, with its 4f electrons held in the core, so their levels are left out of the gap.", "check_against_measurements": "This method missed its check: for six elements, differences between mean shifts were 0.32 V off, where 0.25 was allowed and predicting no change gives 0.44. That supports a large change's direction, and not its size. The other quantities are unchecked. No measured shift was compared for Rb. No measured shift was compared for Sm.", "limits": "There is no silicon channel, gate metal or fixed charge, and the layer was put at the interface by hand. The potentials have no explicit long-range electrostatics. PET-MAD's energies favour large dipoles more than r²SCAN's do, so it probably exaggerates differences between layers. The slab's free faces can set its gap. The melt's height is fixed by an assumed volume for each oxide, which the added thickness mostly repeats.", "note": "This is one small glass. Its step scatters from glass to glass by 0.6 to 1.2 V, depending on the layer, so only the mean of many is a prediction. A state's shares are as our DFT code divides it among the atoms, and another division would give other shares.", "caution": "Some of these results are doubtful; see the notes after them.", "zero_of_the_shifts": "The blank only adds HfO₂ to HfO₂, which should shift nothing, yet its vacuum step lies 0.26 ± 0.05 V from that of the stack with no layer, for an unknown cause. So the zero of these shifts is unsure by about that much, and those from the blank were mostly more negative than the measured ones.", "threshold_shift_of_all_cells_V": {"mean": -0.799, "standard_error": 0.088, "cells": 126, "mean_from_the_stack_with_no_layer": -0.53}, "r2SCAN": {"vacuum_step_hafnia_less_silica_eV": -0.584, "slab_gap_eV": 4.169, "highest_filled_state_shares": {"O": 0.96, "Si": 0.0, "Hf": 0.04, "Sm": 0.0, "Rb": 0.0}, "lowest_empty_state_shares": {"O": 0.52, "Si": 0.02, "Hf": 0.4, "Sm": 0.05, "Rb": 0.01}, "threshold_shift_V": -1.112, "largest_force_left_eV_per_angstrom": 0.072, "dopants": {"Rb": {"effective_coordination_number": 6.36, "oxygen_bond_angstrom": 3.038, "share_of_its_oxygens_on_Si": 0.88, "share_of_its_oxygens_on_Hf": 0.06}, "Sm": {"effective_coordination_number": 5.31, "oxygen_bond_angstrom": 2.336, "share_of_its_oxygens_on_Si": 0.46, "share_of_its_oxygens_on_Hf": 0.62}}, "Si_O_Si_bridges": 41, "oxygens_on_one_Si": 14, "O_O_bonds": 0}, "structure_from_the_learned_potentials": {"cell_angstrom": [10.5, 10.5, 29.0], "elements": "O O O O O Si Si O O O O O O O Si O O Si O O O Si Si Si Si O O Si O O O Si O Si O O O O O O O Si O O O Si O Si O O Si Si O O Si O Si O O Si Si O O O Si O Si O O Si O Si O O O O Hf Hf O Hf Hf O O O O O O O O Hf O O Hf Hf O Hf O Hf Hf O O O Hf O Hf Hf O Hf O Hf O O O O Hf O Hf Hf O Hf O Hf O Hf O O O O O O O O O O O O O O O Hf Hf Hf O O Sm Rb Sm O Sm O O O O O O O Sm O Rb O Sm Sm", "tags": "000100001100000111100001011101001111100100100110101111101101001110011110211212212211111222212122211111211222112122121222111211122212112221212112111111111111111111", "positions_angstrom": [[8.595, 2.858, 5.001], [7.49, 2.323, 7.312], [4.572, 2.184, 7.596], [4.438, 4.36, 12.216], [8.938, 7.068, 8.253], [7.246, 3.088, 5.903], [4.482, 1.883, 6.007], [7.182, 4.684, 6.185], [7.092, 3.75, 11.6], [3.006, 1.415, 9.174], [0.291, 10.341, 7.666], [3.583, 8.041, 5.55], [9.866, 8.601, 5.96], [5.073, 6.066, 6.114], [10.054, 2.414, 5.604], [9.837, 4.413, 11.307], [1.809, 5.176, 11.888], [4.019, 2.729, 9.048], [3.46, 4.28, 9.34], [5.875, 2.416, 5.323], [7.478, 7.368, 6.151], [3.532, 6.531, 6.154], [8.811, 2.454, 8.234], [5.79, 9.12, 10.556], [6.568, 6.095, 6.688], [8.528, 3.664, 9.251], [2.788, 9.948, 10.487], [4.341, 0.486, 16.9], [2.935, 6.519, 7.674], [3.392, 6.299, 13.728], [10.207, 0.818, 5.266], [3.209, 9.513, 6.137], [4.955, 1.324, 15.661], [0.226, 8.486, 11.193], [1.792, 7.992, 11.438], [4.534, 8.1, 11.015], [9.04, 1.146, 9.187], [2.65, 5.409, 5.34], [6.499, 6.269, 8.309], [5.127, 2.641, 10.239], [4.184, 0.282, 5.762], [2.167, 3.931, 5.881], [1.076, 5.666, 9.504], [8.343, 9.506, 7.779], [10.048, 2.59, 7.214], [7.628, 6.907, 9.263], [5.489, 2.019, 12.859], [9.527, 10.202, 8.676], [7.855, 5.89, 10.479], [0.786, 3.398, 5.178], [3.038, 4.914, 12.971], [3.174, 8.817, 11.612], [10.142, 9.219, 9.835], [5.112, 10.076, 9.387], [0.5, 5.576, 11.052], [2.064, 4.099, 7.515], [3.513, 10.319, 9.081], [8.849, 7.913, 15.424], [1.741, 9.798, 5.542], [8.306, 4.349, 10.692], [8.673, 8.107, 6.984], [3.147, 9.31, 7.74], [10.145, 6.949, 11.306], [6.336, 9.786, 11.893], [8.778, 4.637, 16.352], [3.262, 2.797, 5.476], [2.335, 5.307, 8.586], [7.008, 8.244, 9.91], [7.359, 5.435, 16.356], [5.51, 3.155, 11.757], [10.318, 9.506, 12.341], [0.245, 10.005, 6.076], [3.95, 2.673, 23.932], [5.491, 2.588, 20.33], [4.866, 7.148, 17.496], [1.509, 2.672, 23.992], [9.219, 1.065, 19.841], [2.658, 4.422, 23.567], [9.158, 7.922, 21.978], [1.579, 8.852, 19.575], [0.07, 6.171, 22.468], [9.199, 9.677, 23.928], [9.308, 7.196, 17.954], [5.377, 6.128, 20.341], [1.546, 2.126, 17.117], [7.004, 8.0, 18.913], [0.82, 8.711, 17.818], [9.198, 2.676, 23.931], [6.757, 2.674, 23.985], [2.657, 0.922, 23.566], [6.438, 0.924, 22.167], [10.082, 5.331, 15.616], [7.904, 4.423, 23.559], [3.543, 5.636, 17.862], [1.509, 9.67, 23.991], [0.072, 2.674, 22.462], [9.161, 0.93, 21.974], [9.697, 4.402, 19.739], [5.889, 0.841, 19.296], [7.618, 0.043, 19.72], [8.314, 3.209, 15.653], [5.37, 4.485, 18.27], [2.658, 7.92, 23.568], [10.295, 0.79, 15.425], [1.044, 0.033, 16.832], [5.32, 6.174, 22.458], [6.434, 4.424, 22.168], [7.905, 7.923, 23.56], [3.005, 7.487, 19.238], [2.242, 2.301, 18.92], [3.91, 0.924, 21.98], [10.443, 6.258, 20.309], [6.758, 6.174, 23.984], [3.951, 9.676, 23.938], [8.751, 7.537, 19.791], [3.909, 7.928, 21.981], [5.04, 7.925, 19.447], [7.907, 0.924, 23.558], [1.186, 0.923, 22.176], [0.073, 9.671, 22.461], [1.977, 6.319, 16.582], [6.418, 4.354, 19.903], [8.013, 5.619, 19.843], [5.32, 2.674, 22.459], [6.897, 1.82, 17.631], [3.773, 4.399, 16.295], [0.348, 2.611, 20.139], [1.184, 4.424, 22.181], [1.511, 6.171, 23.999], [3.954, 6.174, 23.935], [10.246, 9.496, 20.307], [6.759, 9.674, 23.986], [9.499, 4.222, 17.777], [2.344, 4.257, 18.77], [9.155, 4.43, 21.976], [3.907, 4.428, 21.978], [9.199, 6.173, 23.939], [5.085, 9.737, 20.323], [1.186, 7.918, 22.179], [8.462, 1.366, 16.386], [5.32, 9.675, 22.462], [0.052, 7.273, 16.41], [3.454, 9.393, 13.101], [6.436, 7.925, 22.169], [5.671, 0.051, 13.822], [1.571, 1.643, 11.98], [5.71, 3.39, 16.434], [8.211, 2.935, 19.897], [9.527, 9.586, 14.273], [3.031, 10.169, 16.368], [5.478, 8.517, 15.015], [1.946, 0.196, 19.023], [7.677, 0.2, 15.009], [9.73, 0.707, 17.911], [4.081, 1.64, 18.117], [2.366, 3.769, 13.907], [1.644, 4.099, 15.858], [5.343, 9.994, 17.721], [6.26, 6.608, 12.866], [0.92, 8.832, 15.339], [3.337, 8.078, 14.998], [6.89, 7.694, 16.62]]}, "structure_after_r2SCAN": {"cell_angstrom": [10.5, 10.5, 29.0], "elements": "O O O O O Si Si O O O O O O O Si O O Si O O O Si Si Si Si O O Si O O O Si O Si O O O O O O O Si O O O Si O Si O O Si Si O O Si O Si O O Si Si O O O Si O Si O O Si O Si O O O O Hf Hf O Hf Hf O O O O O O O O Hf O O Hf Hf O Hf O Hf Hf O O O Hf O Hf Hf O Hf O Hf O O O O Hf O Hf Hf O Hf O Hf O Hf O O O O O O O O O O O O O O O Hf Hf Hf O O Sm Rb Sm O Sm O O O O O O O Sm O Rb O Sm Sm", "tags": "000100001100000111100001011101001111100100100110101111101101001110011110211212212211111222212122211111211222112122121222111211122212112221212112111111111111111111", "positions_angstrom": [[8.595, 2.858, 5.001], [7.49, 2.323, 7.312], [4.572, 2.184, 7.596], [4.431, 4.303, 12.141], [8.938, 7.068, 8.253], [7.246, 3.088, 5.903], [4.482, 1.883, 6.007], [7.182, 4.684, 6.185], [7.085, 3.732, 11.551], [2.991, 1.413, 9.146], [0.291, 10.341, 7.666], [3.583, 8.041, 5.55], [9.866, 8.601, 5.96], [5.073, 6.066, 6.114], [10.054, 2.414, 5.604], [9.82, 4.401, 11.29], [1.809, 5.091, 11.773], [4.011, 2.723, 9.044], [3.465, 4.28, 9.334], [5.875, 2.416, 5.323], [7.478, 7.368, 6.151], [3.532, 6.531, 6.154], [8.811, 2.454, 8.234], [5.819, 9.121, 10.492], [6.568, 6.095, 6.688], [8.533, 3.684, 9.222], [2.838, 9.961, 10.483], [4.09, 0.368, 16.792], [2.935, 6.519, 7.674], [3.321, 6.129, 13.657], [10.207, 0.818, 5.266], [3.209, 9.513, 6.137], [4.631, 1.234, 15.544], [0.324, 8.436, 11.084], [1.875, 7.854, 11.115], [4.582, 8.078, 10.922], [9.051, 1.15, 9.194], [2.65, 5.409, 5.34], [6.499, 6.269, 8.309], [5.124, 2.587, 10.22], [4.184, 0.282, 5.762], [2.167, 3.931, 5.881], [1.022, 5.631, 9.442], [8.343, 9.506, 7.779], [10.048, 2.59, 7.214], [7.636, 6.905, 9.253], [5.528, 2.036, 12.876], [9.527, 10.202, 8.676], [7.86, 5.896, 10.472], [0.786, 3.398, 5.178], [2.999, 4.766, 12.876], [3.186, 8.728, 11.507], [10.123, 9.173, 9.788], [5.133, 10.085, 9.334], [0.489, 5.547, 11.006], [2.064, 4.099, 7.515], [3.529, 10.326, 9.064], [8.67, 7.728, 15.154], [1.741, 9.798, 5.542], [8.297, 4.351, 10.671], [8.673, 8.107, 6.984], [3.147, 9.31, 7.74], [10.174, 6.938, 11.314], [6.382, 9.784, 11.82], [8.576, 4.497, 16.15], [3.262, 2.797, 5.476], [2.335, 5.307, 8.586], [7.047, 8.262, 9.862], [7.163, 5.294, 16.167], [5.518, 3.116, 11.726], [10.602, 9.499, 12.236], [0.245, 10.005, 6.076], [3.702, 2.472, 23.768], [5.263, 2.409, 20.174], [4.586, 7.034, 17.358], [1.261, 2.471, 23.828], [9.0, 0.86, 19.688], [2.41, 4.22, 23.402], [8.91, 7.72, 21.814], [1.33, 8.674, 19.43], [-0.178, 5.97, 22.304], [8.951, 9.475, 23.764], [9.004, 7.16, 17.754], [5.11, 5.913, 20.185], [1.316, 1.926, 16.989], [6.729, 7.816, 18.888], [0.608, 8.53, 17.671], [8.95, 2.475, 23.766], [6.509, 2.472, 23.821], [2.409, 0.72, 23.402], [6.19, 0.723, 22.003], [9.86, 5.209, 15.416], [7.656, 4.222, 23.395], [3.295, 5.475, 17.763], [1.261, 9.469, 23.827], [-0.176, 2.472, 22.298], [8.913, 0.729, 21.81], [9.464, 4.204, 19.561], [5.669, 0.672, 19.136], [7.393, -0.133, 19.545], [8.135, 3.068, 15.45], [5.112, 4.323, 18.112], [2.41, 7.719, 23.404], [10.077, 0.694, 15.266], [0.793, -0.13, 16.685], [5.072, 5.973, 22.294], [6.186, 4.223, 22.004], [7.657, 7.721, 23.396], [2.734, 7.282, 19.108], [1.986, 2.115, 18.793], [3.662, 0.723, 21.816], [10.19, 6.067, 20.13], [6.51, 5.973, 23.819], [3.703, 9.475, 23.773], [8.512, 7.353, 19.646], [3.661, 7.726, 21.817], [4.77, 7.732, 19.349], [7.659, 0.723, 23.393], [0.938, 0.721, 22.012], [-0.175, 9.47, 22.297], [1.73, 6.201, 16.453], [6.177, 4.167, 19.729], [7.782, 5.42, 19.626], [5.072, 2.472, 22.295], [6.682, 1.711, 17.479], [3.547, 4.356, 16.126], [0.115, 2.419, 19.98], [0.936, 4.223, 22.016], [1.263, 5.97, 23.834], [3.706, 5.973, 23.77], [9.988, 9.291, 20.141], [6.511, 9.473, 23.822], [9.292, 4.08, 17.58], [2.038, 4.075, 18.553], [8.907, 4.228, 21.811], [3.659, 4.226, 21.814], [8.951, 5.972, 23.775], [4.833, 9.566, 20.153], [0.938, 7.717, 22.015], [8.262, 1.245, 16.263], [5.072, 9.473, 22.298], [-0.187, 7.15, 16.24], [3.364, 9.22, 13.024], [6.188, 7.723, 22.005], [5.439, -0.077, 13.763], [1.39, 1.608, 11.815], [5.53, 3.311, 16.158], [8.002, 2.734, 19.72], [9.318, 9.483, 14.014], [2.796, 10.026, 16.284], [5.339, 8.355, 14.896], [1.663, 0.033, 18.911], [7.44, 0.017, 15.0], [9.49, 0.499, 17.751], [3.824, 1.452, 18.04], [2.309, 3.569, 13.719], [1.41, 3.912, 15.704], [5.16, 9.882, 17.526], [6.206, 6.512, 12.871], [0.68, 8.723, 15.216], [3.176, 7.852, 15.064], [6.744, 7.637, 16.536]]}, "notes_on_the_results": {"known_limit": "Where our DFT code holds a lanthanide's 4f shell in the core, it uses pslibrary's PAW files with an added f projector. That projector was set by agreement with VASP, so a repeat in VASP isn't wholly independent. "}, "run_times": ["melt and quench of 2 cells with the learned potential PET-MAD, 64 runs (162 atoms): 2,104 to 6,999 s each on 4 vCPUs (AMD EPYC, Intel Xeon).", "r²SCAN relaxation in our DFT code, 127 runs (162 atoms): 196 to 1,359 s each on 16 vCPUs (AMD EPYC, Intel Xeon).", "HSE06 single point in our DFT code, 4 runs (162 atoms): 490 to 1,117 s each on 16 vCPUs (AMD EPYC, Intel Xeon)."]}